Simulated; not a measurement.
{"formula": "Bi2Pt2O7", "space_group": "Fd-3m", "property": "Seebeck coefficient against doping and temperature", "of": {"carriers": "electrons"}, "method": {"name": "Boltzmann equation at a constant relaxation time, on r²SCAN's bands with spin–orbit coupling", "program": "The DFT code and BoltzTraP2 26.3.1", "known_error": "In our tests on 18 doped crystals with gaps under 1 eV in r²SCAN, it missed 76 measured coefficients by 24 μV/K in the median, and nine in ten by under 100."}, "notes": ["BoltzTraP2 interpolated the bands from 63 k-points that symmetry leaves distinct, and misses further points near the edges by about 3 meV.", "Each mass is that of one parabolic band with as many electrons and the same conductivity or Seebeck coefficient. Those are of the electrons alone, and count the undoped crystal's own among them.", "While one sign of carrier conducts, the coefficient depends on how the relaxation time changes with energy, and not on its length. The second set of values has scattering in proportion to the density of states, which in doped crystals missed measurements by more, nearly always falling short, and sometimes had the wrong sign.", "Doping only moves the Fermi level in the static crystal's bands, which is crude at 10²¹ per cm³. Phonon drag and polarons are left out, and whether the crystal can be so doped or so heated isn't calculated.", "The remaining notes are on the crystal's structure and ground state.", "The ground state's two gaps alone don't show whether spin–orbit coupling has inverted the bands.", "With spin–orbit coupling a gap in r²SCAN is usually too narrow, unless the bands are inverted, so it needn't be nearer the real one than the gap without."], "caution": "Some of these results are doubtful; see the notes after them.", "structure": {"origin_choice": 2, "cell": {"a": 10.423}, "sites": [["Bi", "16c", 0, 0, 0], ["Pt", "16d", 0.5, 0.5, 0.5], ["O", "8a", 0.125, 0.125, 0.125], ["O", "48f", 0.4183, 0.125, 0.125]], "relaxed_in": "r²SCAN", "starting_structure": "a calculated one from the Materials Project"}, "values": {"net_doping_per_cm3": [1e+18, 1e+19, 1e+20, 1e+21], "seebeck_coefficient_microvolt_per_K": {"300 K": [-747, -549, -353, -171], "600 K": [-591, -616, -421, -224], "900 K": [188, -165, -436, -249]}, "seebeck_coefficient_with_scattering_by_density_of_states_microvolt_per_K": {"300 K": [-661, -463, -269, -114], "600 K": [201, -573, -405, -223], "900 K": [417, 336, -374, -264]}, "conductivity_over_relaxation_time_1e18_per_ohm_m_s": {"300 K": [0.011, 0.11, 1.1, 8.9], "600 K": [0.0085, 0.07, 0.69, 6.5], "900 K": [0.12, 0.12, 0.58, 5.5]}, "undoped_seebeck_coefficient_microvolt_per_K": {"600 K": 291, "900 K": 223}, "undoped_seebeck_coefficient_with_scattering_by_density_of_states_microvolt_per_K": {"600 K": 628, "900 K": 418}, "undoped_conductivity_over_relaxation_time_1e18_per_ohm_m_s": {"600 K": 0.0065, "900 K": 0.13}, "undoped_carriers_of_each_sign_per_cm3": {"600 K": 2.5e+17, "900 K": 5.6e+18}, "fermi_level_above_the_conduction_band_bottom_eV": {"300 K": [-0.16, -0.1, -0.04, 0.03], "600 K": [-0.39, -0.27, -0.15, -0.02], "900 K": [-0.48, -0.43, -0.27, -0.08]}, "conductivity_mass_in_electron_masses": {"300 K": [2.6, 2.6, 2.7, 3.2], "600 K": [4.0, 4.0, 4.1, 4.4], "900 K": [4.9, 4.9, 4.9, 5.1]}, "seebeck_mass_in_electron_masses": {"300 K": [7.1, 7.1, 7.2, 7.4], "600 K": [6.1, 6.1, 6.1, 5.9], "900 K": [5.1, 5.1, 5.0, 4.8]}, "highest_power_factor_over_relaxation_time_1e10_W_per_m_K2_s": {"300 K": 26, "600 K": 32, "900 K": 34}, "doping_at_that_power_factor_per_cm3": {"300 K": 9e+20, "600 K": 1e+21, "900 K": 1e+21}, "seebeck_coefficient_at_that_power_factor_microvolt_per_K": {"300 K": -176, "600 K": -224, "900 K": -249}, "gap_of_these_bands_eV": 0.78}, "ground_state": {"method": "r²SCAN", "program": "dft", "energy_above_hull_meV_per_atom": 11, "magnetic_order": "none"}, "notes_on_the_results": {"notes": ["The undoped crystal's own electrons and holes change the coefficient by 10 μV/K or more up to 10¹⁸ per cm³ at 600 K and up to 10²⁰ at 900 K, and the second set's often at heavier doping and lower temperature too. Those values, of which some even have their sign reversed, hang on the gap, and on giving electrons and holes the same relaxation time. r²SCAN usually makes a gap too narrow. HSE06 gives these bands a gap of 1.83 eV.", "The bands have a gap of 0.78 eV, against a gap of 1.03 eV without spin–orbit coupling.", "Within 0.3 eV of their bottom, the conduction bands have minima at X (3 valleys, shared by 2 bands), at L (4 valleys, 0.04 eV higher) and at Γ (one valley, 0.10 eV higher). Valleys with a barrier of under 15 meV between them count as one.", "The undoped values hang on the gap, and the coefficient above all on the assumption that electrons and holes have the same relaxation time. At 300 K the gap is too wide for the sums to give them.", "The highest power factor is sought among the dopings of 10¹⁷ to 10²¹ per cm³ that give the coefficient the carriers' own sign, and leave the Fermi level within 0.5 eV of the gap. At 600 and 900 K it is still rising at one of those limits.", "The remaining notes are on the crystal's structure and ground state.", "In our tests on compounds of Rh, Ir, Pd, Pt or Au with oxygen or a halogen, so narrow a gap in r²SCAN was typically 45 to 65% narrower than HSE06's, which may itself be too wide."]}, "run_times": {"this_property": ["r²SCAN+SOC single point with band energies, 3 runs (22 atoms, 3×3×3 k-mesh): from 12 s (bands at 10 k-points) to 31 s (bands at 57 k-points) on 16 vCPUs (AMD EPYC), summing to 72 s.", "BoltzTraP2, band interpolation and Boltzmann transport (22 atoms, 11 bands, 63 irreducible k-points): 6 s on 4 vCPUs (AMD EPYC).", "BoltzTraP2, band interpolation and search for valleys (22 atoms, 11 bands, 63 irreducible k-points): 4 s on 4 vCPUs (AMD EPYC).", "Together these used 20 vCPU-minutes."]}}